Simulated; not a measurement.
{"series": "On GaF₃(01-12) at its sixfold site, a compound of Si hands one Cl to one Ga atom, and leaves with one of the surface's halogen atoms", "what_changes": "the ligands that stay", "about": "These values are gathered from the members' own records, and the series may have further members that aren't given here. A pair of members is compared in the methods that have both. The methods disagree on it if two put it in opposite orders, each by more than any stated margin, and it's otherwise too close to tell if one is within that margin. Signs are counted likewise. A percentage is null where the mean size is within the margin. Agreement between methods doesn't show that they're right.", "quantities": [{"quantity": "the largest rise on the whole way from the reactants to the products, any desorption included, in eV", "methods_and_checks": ["A model of a step in thermal atomic layer etching. Materials and reagents are varied systematically, so this pair needn't be a known or workable etch. A star marks what is bound to the surface. Each gas is the one written molecule, though some would condense or form dimers, as those of Al and Ga do strongly. Plane-wave PAW DFT on slabs in the DFT code, with no zero-point terms. A learned potential proposed the structures, r²SCAN+rVV10 converged them, and any other method is a single point on those. This sort missed our check against the temperatures at which chlorosilanes begin to exchange Cl for F on fluoride powders, which tests only an order. Over 14 cases, the path's highest point over the free reagent in r²SCAN+rVV10 put 16 of 22 like pairs (73%) in the measured order, where the mark was 75% and chance gives 50%. No other reagent or sort of surface was tested. Si(CH₃)₄, which doesn't react, lay above SiCl₄ on 5 of the 5 fluorides that have both values, where the mark was 5 of 6. No single step's measured barrier was found. RPBE has no dispersion term, so can put a state that dispersion binds, as it does a large adsorbed molecule, far too high. The methods' agreement is therefore also counted without it. A search with twice the effort and another seed led DFT to a highest saddle or a product over 0.1 eV lower in 8 of 28 repeated cases (by up to 1.19 eV), and to another sort of outcome in 3. On bare oxides alone, it found a lower one in 4 of 7. "], "members": [{"member": "SiCl₂(CH₃)₂", "note": "F* + SiCl₂(CH₃)₂ → Cl* + SiFCl(CH₃)₂. Si goes to a terminal F of the same Ga atom. Another pose relaxed to a reacted state, so there may be an easier way. DFT also followed a path whose top lies 0.62 eV lower. Its own record lists a doubt.", "r²SCAN+rVV10": 1.27, "HSE06-D3(BJ)": 1.14, "rev-vdW-DF2": 1.0, "RPBE": 0.7, "ωB97M-V": 1.25}, {"member": "SiHCl(CH₃)₂", "note": "F* + SiHCl(CH₃)₂ → Cl* + SiHF(CH₃)₂. Si goes to a terminal F of the same Ga atom. DFT also followed a path whose top lies 0.61 eV lower. In r²SCAN+rVV10 it is the leaving molecule's desorption (with any later settling of the surface), after the exchange, from the most strongly bound state that a separate search found, into which no path was calculated. Along the path alone it's 1.35 eV. Its own record lists a doubt.", "r²SCAN+rVV10": 1.45, "HSE06-D3(BJ)": 1.31, "rev-vdW-DF2": 1.19, "RPBE": 0.78, "ωB97M-V": 1.42}], "agreement": {"margin": 0.03, "all methods but RPBE": {"on_each_member's_sign": {"agree": 2, "disagree": 0}, "on_each_pair's_order": {"agree": 1, "disagree": 0}}, "all methods": {"on_each_member's_sign": {"agree": 2, "disagree": 0}, "on_each_pair's_order": {"agree": 1, "disagree": 0}}, "HSE06-D3(BJ) against r²SCAN+rVV10": {"on_each_member's_sign": {"agree": 2, "disagree": 0}, "on_each_pair's_order": {"agree": 1, "disagree": 0}, "mean_difference": -0.135, "mean_absolute_difference_as_percent_of_the_mean_size": 9.9, "mean_absolute_difference_in_changes_between_members_as_percent_of_their_mean_size": 5.6}, "rev-vdW-DF2 against r²SCAN+rVV10": {"on_each_member's_sign": {"agree": 2, "disagree": 0}, "on_each_pair's_order": {"agree": 1, "disagree": 0}, "mean_difference": -0.265, "mean_absolute_difference_as_percent_of_the_mean_size": 19.5, "mean_absolute_difference_in_changes_between_members_as_percent_of_their_mean_size": 5.6}, "ωB97M-V against r²SCAN+rVV10": {"on_each_member's_sign": {"agree": 2, "disagree": 0}, "on_each_pair's_order": {"agree": 1, "disagree": 0}, "mean_difference": -0.025, "mean_absolute_difference_as_percent_of_the_mean_size": 1.8, "mean_absolute_difference_in_changes_between_members_as_percent_of_their_mean_size": 5.6}, "RPBE against r²SCAN+rVV10": {"on_each_member's_sign": {"agree": 2, "disagree": 0}, "on_each_pair's_order": {"agree": 1, "disagree": 0}, "mean_difference": -0.62, "mean_absolute_difference_as_percent_of_the_mean_size": 45.6, "mean_absolute_difference_in_changes_between_members_as_percent_of_their_mean_size": 55.6}}}, {"quantity": "the adsorption energy, in eV", "methods_and_checks": ["A model of a step in thermal atomic layer etching. Materials and reagents are varied systematically, so this pair needn't be a known or workable etch. A star marks what is bound to the surface. Each gas is the one written molecule, though some would condense or form dimers, as those of Al and Ga do strongly. Plane-wave PAW DFT on slabs in the DFT code, with no zero-point terms. A learned potential proposed the structures, r²SCAN+rVV10 converged them, and any other method is a single point on those. This sort missed our check against the temperatures at which chlorosilanes begin to exchange Cl for F on fluoride powders, which tests only an order. Over 14 cases, the path's highest point over the free reagent in r²SCAN+rVV10 put 16 of 22 like pairs (73%) in the measured order, where the mark was 75% and chance gives 50%. No other reagent or sort of surface was tested. Si(CH₃)₄, which doesn't react, lay above SiCl₄ on 5 of the 5 fluorides that have both values, where the mark was 5 of 6. No single step's measured barrier was found. RPBE has no dispersion term, so can put a state that dispersion binds, as it does a large adsorbed molecule, far too high. The methods' agreement is therefore also counted without it. A search with twice the effort and another seed led DFT to a highest saddle or a product over 0.1 eV lower in 8 of 28 repeated cases (by up to 1.19 eV), and to another sort of outcome in 3. On bare oxides alone, it found a lower one in 4 of 7. "], "members": [{"member": "SiCl₂(CH₃)₂", "note": "F* + SiCl₂(CH₃)₂ → Cl* + SiFCl(CH₃)₂. Its own record lists a doubt.", "r²SCAN+rVV10": -1.11, "HSE06-D3(BJ)": -0.99, "rev-vdW-DF2": -0.9, "RPBE": 0.13, "ωB97M-V": -1.06}, {"member": "SiHCl(CH₃)₂", "note": "F* + SiHCl(CH₃)₂ → Cl* + SiHF(CH₃)₂. Its own record lists a doubt.", "r²SCAN+rVV10": -1.22, "HSE06-D3(BJ)": -1.1, "rev-vdW-DF2": -1.03, "RPBE": -0.12, "ωB97M-V": -1.11}], "agreement": {"margin": 0.03, "all methods but RPBE": {"on_each_member's_sign": {"agree": 2, "disagree": 0}, "on_each_pair's_order": {"agree": 1, "disagree": 0}}, "all methods": {"on_each_member's_sign": {"agree": 1, "disagree": 1}, "on_each_pair's_order": {"agree": 1, "disagree": 0}}, "HSE06-D3(BJ) against r²SCAN+rVV10": {"on_each_member's_sign": {"agree": 2, "disagree": 0}, "on_each_pair's_order": {"agree": 1, "disagree": 0}, "mean_difference": 0.12, "mean_absolute_difference_as_percent_of_the_mean_size": 10.3, "mean_absolute_difference_in_changes_between_members_as_percent_of_their_mean_size": 0.0}, "rev-vdW-DF2 against r²SCAN+rVV10": {"on_each_member's_sign": {"agree": 2, "disagree": 0}, "on_each_pair's_order": {"agree": 1, "disagree": 0}, "mean_difference": 0.2, "mean_absolute_difference_as_percent_of_the_mean_size": 17.2, "mean_absolute_difference_in_changes_between_members_as_percent_of_their_mean_size": 18.2}, "ωB97M-V against r²SCAN+rVV10": {"on_each_member's_sign": {"agree": 2, "disagree": 0}, "on_each_pair's_order": {"agree": 1, "disagree": 0}, "mean_difference": 0.08, "mean_absolute_difference_as_percent_of_the_mean_size": 6.9, "mean_absolute_difference_in_changes_between_members_as_percent_of_their_mean_size": 54.5}, "RPBE against r²SCAN+rVV10": {"on_each_member's_sign": {"agree": 1, "disagree": 1}, "on_each_pair's_order": {"agree": 1, "disagree": 0}, "mean_difference": 1.17, "mean_absolute_difference_as_percent_of_the_mean_size": 100.4, "mean_absolute_difference_in_changes_between_members_as_percent_of_their_mean_size": 127.3}}}, {"quantity": "the reaction energy, in eV", "methods_and_checks": ["A model of a step in thermal atomic layer etching. Materials and reagents are varied systematically, so this pair needn't be a known or workable etch. A star marks what is bound to the surface. Each gas is the one written molecule, though some would condense or form dimers, as those of Al and Ga do strongly. Plane-wave PAW DFT on slabs in the DFT code, with no zero-point terms. A learned potential proposed the structures, r²SCAN+rVV10 converged them, and any other method is a single point on those. This sort missed our check against the temperatures at which chlorosilanes begin to exchange Cl for F on fluoride powders, which tests only an order. Over 14 cases, the path's highest point over the free reagent in r²SCAN+rVV10 put 16 of 22 like pairs (73%) in the measured order, where the mark was 75% and chance gives 50%. No other reagent or sort of surface was tested. Si(CH₃)₄, which doesn't react, lay above SiCl₄ on 5 of the 5 fluorides that have both values, where the mark was 5 of 6. No single step's measured barrier was found. RPBE has no dispersion term, so can put a state that dispersion binds, as it does a large adsorbed molecule, far too high. The methods' agreement is therefore also counted without it. A search with twice the effort and another seed led DFT to a highest saddle or a product over 0.1 eV lower in 8 of 28 repeated cases (by up to 1.19 eV), and to another sort of outcome in 3. On bare oxides alone, it found a lower one in 4 of 7. "], "members": [{"member": "SiCl₂(CH₃)₂", "note": "F* + SiCl₂(CH₃)₂ → Cl* + SiFCl(CH₃)₂. Its own record lists a doubt.", "r²SCAN+rVV10": -0.68, "HSE06-D3(BJ)": -0.68, "rev-vdW-DF2": -0.66, "RPBE": -0.53, "ωB97M-V": -0.71}, {"member": "SiHCl(CH₃)₂", "note": "F* + SiHCl(CH₃)₂ → Cl* + SiHF(CH₃)₂. Its own record lists a doubt.", "r²SCAN+rVV10": -0.6, "HSE06-D3(BJ)": -0.61, "rev-vdW-DF2": -0.6, "RPBE": -0.46, "ωB97M-V": -0.64}], "agreement": {"margin": 0.03, "all methods but RPBE": {"on_each_member's_sign": {"agree": 2, "disagree": 0}, "on_each_pair's_order": {"agree": 1, "disagree": 0}}, "all methods": {"on_each_member's_sign": {"agree": 2, "disagree": 0}, "on_each_pair's_order": {"agree": 1, "disagree": 0}}, "HSE06-D3(BJ) against r²SCAN+rVV10": {"on_each_member's_sign": {"agree": 2, "disagree": 0}, "on_each_pair's_order": {"agree": 1, "disagree": 0}, "mean_difference": -0.005, "mean_absolute_difference_as_percent_of_the_mean_size": 0.8, "mean_absolute_difference_in_changes_between_members_as_percent_of_their_mean_size": 12.5}, "rev-vdW-DF2 against r²SCAN+rVV10": {"on_each_member's_sign": {"agree": 2, "disagree": 0}, "on_each_pair's_order": {"agree": 1, "disagree": 0}, "mean_difference": 0.01, "mean_absolute_difference_as_percent_of_the_mean_size": 1.6, "mean_absolute_difference_in_changes_between_members_as_percent_of_their_mean_size": 25.0}, "ωB97M-V against r²SCAN+rVV10": {"on_each_member's_sign": {"agree": 2, "disagree": 0}, "on_each_pair's_order": {"agree": 1, "disagree": 0}, "mean_difference": -0.035, "mean_absolute_difference_as_percent_of_the_mean_size": 5.5, "mean_absolute_difference_in_changes_between_members_as_percent_of_their_mean_size": 12.5}, "RPBE against r²SCAN+rVV10": {"on_each_member's_sign": {"agree": 2, "disagree": 0}, "on_each_pair's_order": {"agree": 1, "disagree": 0}, "mean_difference": 0.145, "mean_absolute_difference_as_percent_of_the_mean_size": 22.7, "mean_absolute_difference_in_changes_between_members_as_percent_of_their_mean_size": 12.5}}}]}